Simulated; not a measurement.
{"formula": "TiCu9In2", "space_group": "R-3m", "property": "altermagnetism and spin splitting", "method": {"name": "r²SCAN", "program": "dft", "known_error": "Its classing of a given order agreed with a second analysis for all 137 antiferromagnets in our tests, so it is as sure as the calculated order and structure."}, "notes": ["The remaining notes are on the crystal's structure and ground state.", "r²SCAN can give a metal moments that are too large, or that the real one lacks, and can choose the wrong order."], "values": {"is_altermagnet": false, "largest_spin_moment_within_a_sphere_μB": 0.88}, "structure": {"cell": {"a": 4.885, "c": 24.05}, "sites": [["Ti", "3a", 0, 0, 0], ["Cu", "3b", 0, 0, 0.5], ["Cu", "6c", 0, 0, 0.3336], ["Cu", "18h", 0.1653, 0.8347, 0.2506], ["In", "6c", 0, 0, 0.1374]], "relaxed_in": "r²SCAN", "starting_structure": "a calculated one from the Alexandria database"}, "ground_state": {"method": "r²SCAN", "program": "dft", "energy_above_hull_meV_per_atom": 77, "magnetic_order": "antiferromagnetic"}, "notes_on_the_results": {"notes": ["In the calculated order, spins are opposed in 2/3 of the Ti–Ti pairs at 4.89 Å. The real crystal's pattern can be another.", "It isn't an altermagnet, since a translation takes one spin's atoms to the other's, which makes the two spins' bands the same at every k-point. None of the orders that were searched is one."]}}